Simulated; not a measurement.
{"formula": "NiRhPt2", "space_group": "P4/mmm", "property": "electric field gradients and quadrupole couplings", "method": {"name": "r²SCAN", "program": "our DFT code", "known_error": "These runs use our DFT code's usual PAW data, as the ground state did."}, "notes": ["The gradients are for atoms at rest. Vzz is the tensor's principal value of largest size. A coupling is the size of eQVzz/h, for the isotope's tabulated quadrupole moment Q (Stone, IAEA, INDC(NDS)-0833, 2021).", "Spin–orbit coupling is left out, which can move the gradients at and beside Pt. In our tests it moved some heavy elements' by next to nothing, and Bi's in Bi₂Se₃ by over half.", "We haven't compared a gradient at Pt with measurement, so the known error doesn't cover it.", "The gradients are those of the magnetic state, whose order, uneven filling of the orbitals or slight distortion can give a site a gradient or an asymmetry that the structure's symmetry forbids. Where it makes a site's atoms differ, the largest is given. An NQR line leaves out the hyperfine field of that order, which would split it.", "The remaining notes are on the crystal's structure and ground state.", "The magnetic orders were compared without spin–orbit coupling, which is strong on Rh, and can change which is lowest.", "r²SCAN can give a metal moments that are too large, or that the real one lacks, and can choose the wrong order."], "caution": "Some of these results are doubtful; see the notes after them.", "structure": {"cell": {"a": 2.717, "c": 7.54}, "sites": [["Ni", "1a", 0, 0, 0], ["Rh", "1b", 0, 0, 0.5], ["Pt", "2h", 0.5, 0.5, 0.2368]], "relaxed_in": "r²SCAN", "starting_structure": "a calculated one from the Alexandria database"}, "values": {"sites": {"Ni": {"Vzz_1e21_V_per_m2": 4.0, "asymmetry": 0.0, "isotope": "61Ni", "quadrupole_coupling_size_MHz": 15.7, "highest_NQR_line_MHz": 7.83}, "Rh": {"Vzz_1e21_V_per_m2": -2.05, "asymmetry": 0.0}, "Pt": {"Vzz_1e21_V_per_m2": 1.9, "asymmetry": 0.0, "Vzz_axis": "along c"}}}, "ground_state": {"method": "r²SCAN", "program": "our DFT code", "energy_above_hull_meV_per_atom": 20, "magnetic_order": "ferromagnetic"}, "notes_on_the_results": {"notes": ["By Löwdin's projections in our DFT code, Pt's d orbitals hold 8.96 electrons, and dxy + dx²−y² − (dxz + dyz)/2 − dz² is −0.07, with z along the axis of Vzz. These counts move charge from anions to cations, so they compare only between sites with like neighbours, and to about 0.03 electron. A positive imbalance makes Vzz more positive, but uneven p orbitals, which aren't counted, often outweigh it.", "The gradient at Pt is what is left of large parts that cancel.", "The gradient at Ni is less sure than the known error says. In our repeats of gradients over 0.3 × 10²¹ V/m² that passed our other checks, our DFT code's and VASP's sizes differed by over a quarter at 17 of 48 sites of Ni, against 4% of the sites of most other elements.", "At Ni and Rh, a coarser mesh of k-points may change the gradient by up to a quarter, or by 0.04 × 10²¹ V/m² where it is small."]}, "run_times": {"this_property": ["Our DFT code, r²SCAN single point with electric field gradients (4 atoms, 17,640 k-points, spin-polarised): 47 s on 16 vCPUs (Intel Xeon).", "Our DFT code, r²SCAN single point with electric field gradients on a coarser k-mesh as a check (4 atoms, 7,056 k-points, spin-polarised): 3.3 min on 4 vCPUs (Intel Xeon).", "Our DFT code, r²SCAN single point (4 atoms, 3,888 k-points, spin-polarised): 2.8 min on 4 vCPUs (Intel Xeon).", "Together these used 37 vCPU-minutes."]}}